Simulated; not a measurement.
{"material": "amorphous SiO₂/largely crystalline HfO₂ with an oxide layer of 75% Na and 25% Li", "family": "dipole layers between amorphous silica and largely crystalline hafnia", "design": {"dopant": "Li", "codopant": "Na", "share": 75}, "added_cations_1e14_per_cm2": {"Li": 1.81, "Na": 5.44}, "method": "Learned potentials made this structure. NEP89 quenched the two films, and PET-MAD relaxed them, and then, with every mass set to 25 u, melted the middle of the stack at 5000 K, held it at 3200 K for 4.5 ps, cooled it to 1400 K in 9 ps and then to 100 K, and relaxed it. r²SCAN at 500 eV (PAW, Γ point, dipole correction) then relaxed it for up to 12 steps, towards 0.12 eV/Å. Atoms tagged 0 stayed where the potentials put them, and those tagged 2 moved as one body. The undoped stacks' and crystalline oxides' values were calculated beforehand in the DFT code, with the same PAW files. A threshold shift is the vacuum step of a blank, which is the same stack with a layer of HfO₂, less this stack's.", "check_against_measurements": "This method missed its check: for six elements, differences between mean shifts were 0.32 V off, where 0.25 was allowed and predicting no change gives 0.44. That supports a large change's direction, and not its size. The other quantities are unchecked. No measured shift was compared for Li. No measured shift was compared for Na.", "limits": "There is no silicon channel, gate metal or fixed charge, and the layer was put at the interface by hand. The potentials have no explicit long-range electrostatics. PET-MAD's energies favour large dipoles more than r²SCAN's do, so it probably exaggerates differences between layers. The slab's free faces can set its gap. The melt's height is fixed by an assumed volume for each oxide, which the added thickness mostly repeats.", "note": "This is one small glass. Its step scatters from glass to glass by 0.6 to 1.2 V, depending on the layer, so only the mean of many is a prediction. A state's shares are as the DFT code divides it among the atoms, and another division would give other shares.", "zero_of_the_shifts": "The blank only adds HfO₂ to HfO₂, which should shift nothing, yet its vacuum step lies 0.26 ± 0.05 V from that of the stack with no layer, for an unknown cause. So the zero of these shifts is unsure by about that much, and those from the blank were mostly more negative than the measured ones.", "threshold_shift_of_all_cells_V": {"mean": -1.454, "standard_error": 0.088, "cells": 125, "mean_from_the_stack_with_no_layer": -1.189}, "r2SCAN": {"vacuum_step_hafnia_less_silica_eV": -0.561, "slab_gap_eV": 4.121, "highest_filled_state_shares": {"Si": 0.03, "O": 0.94, "Hf": 0.01, "Na": 0.01, "Li": 0.01}, "lowest_empty_state_shares": {"Si": 0.0, "O": 0.39, "Hf": 0.6, "Na": 0.0, "Li": 0.0}, "threshold_shift_V": -1.356, "largest_force_left_eV_per_angstrom": 0.111, "dopants": {"Li": {"effective_coordination_number": 3.48, "oxygen_bond_angstrom": 1.984, "share_of_its_oxygens_on_Si": 0.5, "share_of_its_oxygens_on_Hf": 0.75}, "Na": {"effective_coordination_number": 4.42, "oxygen_bond_angstrom": 2.458, "share_of_its_oxygens_on_Si": 0.59, "share_of_its_oxygens_on_Hf": 0.67}}, "Si_O_Si_bridges": 41, "oxygens_on_one_Si": 14, "O_O_bonds": 0}, "structure_from_the_learned_potentials": {"cell_angstrom": [10.5, 10.5, 28.0], "elements": "Si Si O O Si O Si O O O O O Si O O O Si O O O O Si O O Si O O O O O Si O O O O O O Si O O Si O O O Si O O O O O O Si O Si O O O Si O Si Si O Si Si Si Si Si O Si O Si O O O O Hf O Hf O O Hf O O Hf Hf Hf O Hf Hf O Hf O O O O O O O O Hf Hf O O O Hf Hf O Hf O O O O O Hf O O Hf Hf O O O Hf O O O O O Hf O O O Hf Hf O O O O Hf Hf Hf O O O O Na Na Li Na O O Na O Na O Li Na", "tags": "111011001010100101001111001110011000111011100111001000000111101000000110222122221111121121111222212122212212221121122211112111211122212211212121111111111111", "positions_angstrom": [[9.717, 7.553, 11.872], [10.031, 4.594, 11.475], [9.453, 7.596, 10.22], [8.092, 8.083, 7.896], [0.191, 2.86, 9.266], [8.41, 7.677, 12.828], [3.524, 4.917, 7.921], [3.116, 3.634, 6.977], [2.286, 8.888, 10.576], [4.098, 6.416, 5.43], [4.158, 2.911, 11.511], [0.769, 2.7, 6.0], [1.726, 9.485, 12.06], [2.774, 8.664, 6.4], [2.64, 6.227, 7.562], [7.744, 1.427, 9.725], [5.498, 5.743, 6.062], [0.297, 4.392, 10.01], [1.29, 6.825, 5.474], [4.812, 10.078, 5.994], [4.742, 8.33, 9.946], [4.36, 4.43, 10.848], [0.019, 6.096, 11.993], [4.016, 0.227, 10.951], [6.309, 0.128, 6.188], [5.06, 5.32, 7.568], [5.521, 8.371, 12.481], [3.935, 5.511, 11.894], [3.41, 4.616, 9.493], [6.863, 2.955, 7.631], [2.055, 2.389, 6.957], [5.189, 1.936, 9.411], [1.984, 7.536, 18.066], [10.346, 6.828, 7.815], [1.585, 2.335, 8.515], [8.13, 5.674, 8.909], [0.379, 8.583, 12.301], [8.04, 8.059, 14.484], [4.187, 9.115, 16.596], [6.619, 6.899, 6.006], [7.512, 0.43, 10.982], [10.218, 1.983, 10.476], [6.742, 6.813, 10.805], [3.594, 10.123, 8.429], [2.75, 7.057, 6.169], [8.392, 4.726, 11.3], [5.954, 4.454, 10.331], [6.988, 9.467, 10.524], [6.418, 1.572, 5.429], [9.166, 7.465, 5.574], [6.25, 1.187, 11.788], [3.431, 10.082, 6.822], [10.021, 4.987, 6.063], [7.791, 7.989, 6.288], [2.642, 0.963, 6.459], [6.151, 4.342, 5.454], [6.517, 0.387, 7.773], [4.014, 5.624, 15.649], [4.876, 4.336, 15.143], [3.643, 9.524, 9.926], [4.884, 1.581, 10.964], [9.66, 3.036, 7.984], [7.284, 5.376, 10.287], [9.029, 7.041, 8.735], [10.364, 6.546, 6.204], [6.956, 3.012, 5.998], [6.589, 1.735, 8.658], [8.534, 3.008, 5.602], [9.867, 3.431, 6.409], [10.479, 3.59, 12.636], [6.019, 8.247, 10.958], [7.341, 9.453, 5.735], [6.052, 7.394, 22.565], [8.444, 9.143, 20.558], [3.244, 0.393, 22.513], [5.73, 3.76, 16.944], [5.723, 2.144, 20.754], [9.861, 0.39, 21.043], [6.052, 0.394, 22.566], [3.195, 9.144, 20.556], [8.693, 9.071, 18.346], [8.19, 9.673, 14.56], [1.768, 3.455, 18.345], [3.293, 2.092, 18.411], [10.218, 1.53, 12.536], [7.196, 9.143, 22.143], [10.44, 5.625, 17.207], [9.565, 0.491, 15.396], [4.61, 7.393, 21.039], [7.476, 4.61, 17.242], [3.061, 9.139, 18.416], [8.761, 1.802, 14.084], [4.934, 5.975, 16.958], [5.723, 5.643, 20.753], [3.194, 2.144, 20.556], [0.802, 0.39, 22.569], [3.194, 5.646, 20.556], [4.737, 3.597, 18.717], [8.492, 3.894, 22.517], [8.775, 5.611, 18.374], [1.948, 5.64, 22.144], [6.052, 3.894, 22.567], [0.473, 9.142, 20.756], [6.828, 9.7, 17.514], [7.197, 5.642, 22.144], [1.947, 2.141, 22.143], [2.825, 9.182, 13.241], [7.197, 2.142, 22.144], [0.802, 3.891, 22.571], [3.243, 3.893, 22.512], [8.947, 7.075, 15.312], [4.601, 7.86, 18.878], [8.444, 2.144, 20.559], [4.568, 8.727, 14.153], [2.527, 5.252, 16.183], [3.244, 7.394, 22.515], [9.86, 7.391, 21.044], [4.611, 3.894, 21.039], [4.492, 0.389, 18.776], [9.673, 3.804, 18.986], [4.023, 1.964, 16.569], [1.702, 5.548, 17.945], [0.472, 5.641, 20.757], [3.879, 6.812, 14.575], [9.929, 2.058, 16.637], [7.467, 7.253, 18.151], [0.472, 2.142, 20.759], [5.408, 0.459, 16.567], [6.658, 1.999, 16.74], [1.823, 0.64, 18.31], [0.804, 7.391, 22.568], [1.949, 9.14, 22.143], [9.86, 3.891, 21.044], [0.599, 0.668, 14.28], [8.493, 7.394, 22.518], [8.493, 0.392, 22.516], [9.8, 9.408, 16.789], [5.815, 7.78, 17.274], [4.612, 0.395, 21.041], [0.16, 2.049, 18.383], [5.722, 9.144, 20.753], [9.508, 0.436, 18.978], [8.444, 5.645, 20.559], [9.76, 7.427, 18.975], [2.815, 1.099, 14.209], [2.122, 5.833, 13.242], [7.277, 0.651, 13.643], [7.261, 1.575, 18.86], [8.736, 0.275, 11.949], [5.213, 0.087, 14.625], [5.724, 5.898, 13.23], [1.411, 0.529, 11.922], [9.064, 3.804, 15.349], [6.413, 7.832, 15.011], [10.31, 7.539, 16.397], [1.699, 6.516, 9.862]]}, "structure_after_r2SCAN": {"cell_angstrom": [10.5, 10.5, 28.0], "elements": "Si Si O O Si O Si O O O O O Si O O O Si O O O O Si O O Si O O O O O Si O O O O O O Si O O Si O O O Si O O O O O O Si O Si O O O Si O Si Si O Si Si Si Si Si O Si O Si O O O O Hf O Hf O O Hf O O Hf Hf Hf O Hf Hf O Hf O O O O O O O O Hf Hf O O O Hf Hf O Hf O O O O O Hf O O Hf Hf O O O Hf O O O O O Hf O O O Hf Hf O O O O Hf Hf Hf O O O O Na Na Li Na O O Na O Na O Li Na", "tags": "111011001010100101001111001110011000111011100111001000000111101000000110222122221111121121111222212122212212221121122211112111211122212211212121111111111111", "positions_angstrom": [[9.794, 7.57, 11.833], [10.084, 4.612, 11.448], [9.497, 7.616, 10.194], [8.092, 8.083, 7.896], [0.205, 2.888, 9.242], [8.491, 7.687, 12.781], [3.524, 4.917, 7.921], [3.116, 3.634, 6.977], [2.373, 8.839, 10.578], [4.098, 6.416, 5.43], [4.192, 2.898, 11.516], [0.769, 2.7, 6.0], [1.802, 9.5, 12.032], [2.774, 8.664, 6.4], [2.64, 6.227, 7.562], [7.77, 1.437, 9.692], [5.498, 5.743, 6.062], [0.326, 4.414, 9.97], [1.29, 6.825, 5.474], [4.812, 10.078, 5.994], [4.817, 8.326, 9.863], [4.39, 4.419, 10.846], [0.091, 6.113, 11.939], [4.081, 0.204, 10.944], [6.309, 0.128, 6.188], [5.06, 5.32, 7.568], [5.571, 8.416, 12.409], [3.986, 5.532, 11.864], [3.434, 4.598, 9.491], [6.863, 2.955, 7.631], [2.055, 2.389, 6.957], [5.194, 1.943, 9.406], [2.255, 7.586, 17.863], [10.346, 6.828, 7.815], [1.585, 2.335, 8.515], [8.13, 5.674, 8.909], [0.474, 8.569, 12.291], [8.168, 8.104, 14.42], [4.418, 9.174, 16.409], [6.619, 6.899, 6.006], [7.567, 0.42, 10.938], [10.206, 2.014, 10.436], [6.782, 6.808, 10.802], [3.594, 10.123, 8.429], [2.75, 7.057, 6.169], [8.441, 4.739, 11.294], [5.989, 4.435, 10.339], [7.05, 9.463, 10.455], [6.418, 1.572, 5.429], [9.166, 7.465, 5.574], [6.311, 1.181, 11.751], [3.431, 10.082, 6.822], [10.021, 4.987, 6.063], [7.791, 7.989, 6.288], [2.642, 0.963, 6.459], [6.151, 4.342, 5.454], [6.517, 0.387, 7.773], [4.237, 5.667, 15.511], [5.131, 4.432, 14.932], [3.706, 9.508, 9.913], [4.928, 1.573, 10.961], [9.66, 3.036, 7.984], [7.31, 5.366, 10.292], [9.029, 7.041, 8.735], [10.364, 6.546, 6.204], [6.956, 3.012, 5.998], [6.589, 1.735, 8.658], [8.534, 3.008, 5.602], [9.867, 3.431, 6.409], [10.54, 3.604, 12.595], [6.074, 8.257, 10.902], [7.341, 9.453, 5.735], [6.343, 7.457, 22.348], [8.735, 9.206, 20.341], [3.535, 0.456, 22.296], [5.986, 3.804, 16.723], [6.014, 2.207, 20.537], [10.152, 0.453, 20.826], [6.342, 0.457, 22.349], [3.486, 9.208, 20.339], [8.944, 9.117, 18.165], [8.333, 9.71, 14.482], [2.041, 3.51, 18.18], [3.569, 2.17, 18.209], [10.282, 1.537, 12.448], [7.487, 9.206, 21.926], [10.699, 5.679, 16.982], [9.715, 0.543, 15.3], [4.901, 7.457, 20.822], [7.725, 4.658, 17.036], [3.296, 9.2, 18.217], [8.868, 1.819, 13.968], [5.179, 6.008, 16.804], [6.014, 5.706, 20.536], [3.485, 2.208, 20.339], [1.093, 0.453, 22.352], [3.485, 5.71, 20.34], [5.032, 3.649, 18.514], [8.783, 3.957, 22.3], [9.029, 5.672, 18.148], [2.238, 5.704, 21.927], [6.342, 3.958, 22.35], [0.763, 9.205, 20.539], [7.094, 9.742, 17.325], [7.488, 5.706, 21.927], [2.238, 2.204, 21.926], [2.898, 9.242, 13.222], [7.487, 2.205, 21.927], [1.093, 3.954, 22.354], [3.534, 3.956, 22.295], [9.072, 7.134, 15.276], [4.848, 7.929, 18.684], [8.735, 2.208, 20.342], [4.68, 8.817, 14.112], [2.781, 5.241, 16.072], [3.535, 7.457, 22.298], [10.151, 7.454, 20.827], [4.902, 3.957, 20.822], [4.776, 0.46, 18.553], [9.96, 3.884, 18.772], [4.306, 2.065, 16.37], [1.925, 5.597, 17.801], [0.763, 5.704, 20.54], [4.03, 6.89, 14.494], [10.185, 2.147, 16.455], [7.695, 7.303, 18.045], [0.762, 2.205, 20.542], [5.663, 0.52, 16.423], [6.937, 2.041, 16.526], [2.108, 0.701, 18.097], [1.095, 7.454, 22.351], [2.24, 9.203, 21.926], [10.151, 3.954, 20.828], [0.725, 0.678, 14.155], [8.784, 7.457, 22.301], [8.784, 0.455, 22.299], [10.065, 9.452, 16.617], [6.075, 7.817, 17.118], [4.902, 0.458, 20.824], [0.435, 2.113, 18.184], [6.013, 9.207, 20.536], [9.79, 0.494, 18.762], [8.735, 5.708, 20.342], [10.04, 7.48, 18.752], [2.962, 1.225, 14.103], [2.267, 6.165, 13.161], [7.349, 0.671, 13.604], [7.588, 1.688, 18.622], [8.81, 0.246, 11.875], [5.422, 0.155, 14.478], [5.848, 5.991, 13.123], [1.457, 0.521, 11.778], [9.339, 3.882, 15.158], [6.55, 7.875, 14.909], [10.557, 7.605, 16.216], [1.71, 6.533, 9.832]]}, "run_times": ["melt and quench of 2 cells with the learned potential PET-MAD, 64 runs (156 atoms): 2,071 to 7,393 s each on 4 vCPUs (AMD EPYC, Intel Xeon).", "r²SCAN relaxation, 126 runs (156 atoms): 105 to 1,042 s each on 16 vCPUs (AMD EPYC, Intel Xeon).", "HSE06 single point, 4 runs (156 atoms): 309 to 415 s each on 16 vCPUs (AMD EPYC)."]}